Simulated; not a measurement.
{"formula": "Y6AgAl", "space_group": "I4/mmm", "property": "magnetic ground state among collinear orders", "method": {"name": "r²SCAN", "program": "dft", "known_error": "On metals with no moment on V to Ni or in an f shell in our tests, it told rightly whether a magnet has a net moment or is an antiferromagnet in 4 of 7, gave moments to 7 of 18 that have no magnetic order, and made weak magnets' moments several times too large. Its competing phases and elements may have used any of our builds. Put on one zero, their energies agreed within 0.13 meV per atom in nine of ten, but about one magnetic run in fifty ended in another state."}, "notes": ["The moments are spins alone, and a site's is that within a sphere whose radius is about 0.4 of its atom's shortest bond.", "A label such as Y2 counts that element's sites, in the structure's order."], "caution": "Some of these results are doubtful; see the notes after them.", "structure": {"cell": {"a": 5.261, "c": 16.569}, "sites": [["Y", "4e", 0, 0, 0.2524], ["Y", "8g", 0, 0.5, 0.1069], ["Ag", "2a", 0, 0, 0], ["Al", "2b", 0, 0, 0.5]], "relaxed_in": "r²SCAN", "starting_structure": "a calculated one from the Alexandria database"}, "values": {"magnetic_order": "antiferromagnetic", "kind_of_order_is_decided_in_this_method": true, "net_moment_μB_per_formula_unit": 0.0, "site_moments_μB": {"Y2": [0.37, -0.37]}, "list_of_orders": [{"order": "the ground state's order (spins opposed in none of the Y2–Y2 pairs at 3.54 Å and all at 4.74 Å)", "energy_meV_per_magnetic_atom": -56}, {"order": "spins opposed in all of the Y2–Y2 pairs at 3.54 Å and all at 4.74 Å", "energy_meV_per_magnetic_atom": -37}, {"order": "spins opposed in half of the Y1–Y2 pairs at 3.51 Å and none of the Y2–Y2 pairs at 3.54 Å", "energy_meV_per_magnetic_atom": -12.2}, {"order": "parallel spins (0.3 to 0.6 μB on Y)", "energy_meV_per_magnetic_atom": 0}]}, "ground_state": {"method": "r²SCAN", "program": "dft", "energy_above_hull_meV_per_atom": 44}, "notes_on_the_results": {"notes": ["By their coarse meshes of k-points, the list's energies can be several meV off.", "Spins are parallel out to 3.72 Å, and opposed in all of the Y2–Y2 pairs at 4.74 Å and in none at 5.14 Å. The spins form (001) layers 3.5 to 4.7 Å apart, two up and two down. DFT often gives a metal weak moments that the real one lacks, so this one's may not be real.", "This is the lowest state found from 33 collinear starts. The list's distances and energies, per magnetic atom, are from rougher runs with fewer k-points, on one structure close to the final one. With the two compared states relaxed and with the full k-points, this state lies 32 meV per magnetic atom below parallel spins. The list leaves out further states, from +8.5 up. The atoms that count as magnetic here are 2/3 of the Y."]}}